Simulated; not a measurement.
{"film": "amorphous HfSiO₄", "guest": "Mn", "method": "Plane-wave PAW DFT in our DFT code, at Γ, in fixed periodic cells with one added atom of the guest. Many starts were proposed by a learned potential, and r²SCAN found every structure here, with a cutoff of 330 eV, coarse grids and a held total spin. Energies are single points at those structures, with a free spin and the program's search for lower electronic states, in r²SCAN, r²SCAN+rVV10 and PBEsol at 570 eV, and in HSE06 and DD-PBE0 at 510 eV. (The cutoffs are smooth, and the program's warnings quote their upper ends, 10% higher.) Another method may prefer another site, spin or path than r²SCAN's. DD-PBE0 is PBE0 with 1/ε∞ of exact exchange, here 0.33. A full shell with a wide gap was tested for a magnetic state only in r²SCAN. There is no spin–orbit coupling, and no thermal or zero-point term. A cell's highest filled and lowest empty Kohn–Sham levels are given where they lie at the guest, shifted for its images, which can put them outside the gap.", "cells": "The film is modelled by 6 periodic cells, with no surface, which were chosen from 8 for a low energy, a wide gap and few dangling bonds. First the learned potential PET-MAD-S 1.6 quenched them from the melt at a median rate of about 70 K/ps, with springs to keep hot anions from pairing. r²SCAN, in an earlier build of our DFT code, then aged each by keeping whichever of over 100 local disturbances lowered it, and r²SCAN+rVV10 relaxed it to zero stress. This record uses 3 of them.", "check_against_measurements": "We found no measured energy of solution or charge level to check these against. Ten ions' bonds in silica, two silicate glasses and As₂Se₃ were a mean of 3.7% from those in X-ray absorption, and mostly too long, which missed our mark of 3%. The measured ions have compensating charges nearby, which these lack, and six are in a glass of another composition.", "known_errors": "Cells scatter by a median 0.14 eV, and in 10 trials another seed's first search moved the stablest energy by a mean of 0.15 eV (each about 6% of a typical one), and at worst by 0.65 eV. In cells four times as large, 9 energies at charge +1 moved by a mean of 0.02 eV (about 1%), 16 at +2 by 0.10 eV (2%), and 10 at higher charges by 0.25 eV (5%), and at worst by 0.53 eV. About a tenth of charged sites have a potential that is centred away from the guest, and can be further off. VASP's r²SCAN, at the same structures, differed from 21 energies of solution by a mean of 0.04 eV (1.5%). A search twice as hard found a site over 0.1 eV lower for 16 of 81 charges, and ended that much higher for 3. Real films have rarer and deeper sites, and other defects, than a few small cells do, and their density may differ.", "film_alone": {"atoms_in_a_cell": {"Hf": 18, "O": 72, "Si": 18}, "density_g_per_cm3": 5.52, "r²SCAN_permittivity_at_Γ_as_a_median_of_three_cells": {"static": 8.7, "optical": 3.03}, "gap_at_Γ_eV": {"r²SCAN": 4.81, "r²SCAN+rVV10": 4.77, "PBEsol": 4.25, "HSE06": 5.96, "DD-PBE0": 7.52}}, "definitions": "An energy of solution is that of moving one atom from its own crystal (Mn started in its antiferromagnetic tetragonal (γ) form, which in r²SCAN and r²SCAN+rVV10 slides to bcc, relaxed in each semilocal method on a dense mesh), or from the vacuum, to the lowest site found in a cell. Any electrons go to or from the middle of that method's gap. A real contact sets another Fermi level, and each eV higher adds the charge × 1 eV, so a negative energy needn't mean that the metal dissolves. A charge is the whole cell's, and needn't be the guest's oxidation state. Its images are corrected by Kumagai and Oba's scheme. Charges from 0 to +4 were tried. A learned potential relaxed over 100 starts in a cell, in its voids and its bonds, and at each charge r²SCAN relaxed the lowest few and some others. In cell 1 r²SCAN also started from low sites found there for Zr, V and Ir. In cell 2 r²SCAN also started from low sites found there for Al, Pt, Pd and Fe. In cell 3 r²SCAN also started from low sites found there for Ge, Mg and Ta. The guest replaces no atom, so a slow reaction with the film could end lower. A charge has values only if r²SCAN leaves no loose electron, hole or spin in the film in at least half of the cells, though the film's own bonds may take up or give a pair of electrons. A level under 0 or over the gap lies in a band. Two of the film's atoms count as bonded up to 0.33 Å over their covalent radii's sum, unless both are Si, Ge, B or P and they share two or more N, O or C neighbours. A bond is listed as broken or made only if their distance also changes by over 0.5 Å, and a metal's contacts with metals, Si or Ge aren't listed.", "stablest_charge_at_mid-gap": {"r²SCAN": "+2", "r²SCAN+rVV10": "+2", "PBEsol": "+2", "HSE06": "+2", "DD-PBE0": "+2"}, "its_mean_energy_of_solution_eV": {"from_its_crystal": {"r²SCAN": -1.01, "r²SCAN+rVV10": -1.14, "PBEsol": 0.33}, "from_the_free_atom": {"r²SCAN": -4.23, "r²SCAN+rVV10": -4.6, "PBEsol": -4.22, "HSE06": -4.19, "DD-PBE0": -4.48}}, "references'_moments_μB": {"the_free_atom": 5.0, "an_atom_of_its_crystal": {"r²SCAN": 3.7, "r²SCAN+rVV10": 3.7, "PBEsol": 0.9}}, "mean_charge_levels_over_the_valence_edge_eV": {"r²SCAN": {"+4/+3": -0.26, "+3/+2": 0.82, "+2/0": 3.38}, "r²SCAN+rVV10": {"+4/+3": -0.26, "+3/+2": 0.82, "+2/0": 3.35}, "PBEsol": {"+4/+3": -0.12, "+3/+2": 1.07, "+2/0": 2.96}, "HSE06": {"+4/+3": -0.09, "+3/+2": 1.27, "+2/0": 4.2}, "DD-PBE0": {"+4/+3": 0.48, "+3/+2": 1.97, "+2/0": 5.14}}, "methods_agree_on": {"the_stablest_charge": true, "the_sign_from_its_crystal": false, "the_sign_from_the_free_atom": true}, "by_charge": {"0": {"mean_from_its_crystal_eV": {"r²SCAN": 0.94, "r²SCAN+rVV10": 0.79, "PBEsol": 2.0}, "mean_from_the_free_atom_eV": {"r²SCAN": -2.29, "r²SCAN+rVV10": -2.66, "PBEsol": -2.55, "HSE06": -1.75, "DD-PBE0": -1.72}, "r²SCAN_lowest_sites": {"cell 1": {"from_its_crystal_eV": 0.56, "film's_bonds_changed": {"broken": {"Hf–O": 2, "Si–O": 2}, "made": {"Hf–O": 2, "Si–O": 1}}, "neighbours_Å": "O 2.21, O 2.25, O 2.30, Si 2.55", "guest's_Bader_charge_e": 1.29, "cell's_moment_μB": 5.0, "guest's_Hirshfeld_moment_μB": 4.66, "highest_filled_level": {"over_the_film's_valence_edge_eV": 1.85, "share_on_the_guest": 0.33}, "lowest_empty_level": {"over_the_film's_valence_edge_eV": 4.51, "share_on_the_guest": 0.74}, "atoms_within_3.6_Å_of_the_guest_xyz": "O -0.69 -2.05 0.43; O -2.07 0.63 -0.61; O 0.50 1.36 -1.78; Si 1.21 1.69 1.47; O 0.11 -1.08 2.67; O 2.17 -0.60 -1.87; Si 1.06 0.17 -2.74; O -0.27 -0.72 -2.93; Si -2.78 1.16 0.78; O -2.04 0.91 2.22; O 1.63 2.91 0.44; Si -0.79 -2.47 2.15; O -0.04 2.57 2.24"}, "cell 2": {"from_its_crystal_eV": 1.54, "film's_bonds_changed": {"broken": {"Si–O": 1}, "made": {"Hf–O": 1}}, "neighbours_Å": "O 1.99, O 2.05, O 2.21, O 2.34, O 2.35", "guest's_Bader_charge_e": 1.52, "cell's_moment_μB": 5.0, "guest's_Hirshfeld_moment_μB": 4.55, "highest_filled_level": {"over_the_film's_valence_edge_eV": 1.79, "share_on_the_guest": 0.06}, "atoms_within_3.6_Å_of_the_guest_xyz": "O 1.50 0.63 1.15; O -0.27 1.58 -1.29; O -1.47 0.59 1.54; O -1.80 -1.49 -0.11; O 0.49 -2.21 -0.63; Si -0.94 -2.87 -0.09; Hf -3.12 -0.29 0.73; Hf 2.60 2.03 0.20; O -3.19 1.26 -0.48; Si -1.25 1.47 2.91; Hf 2.93 -0.72 1.92"}, "cell 3": {"from_its_crystal_eV": 0.71, "film's_bonds_changed": {"broken": {"Hf–O": 3, "Si–O": 1}, "made": {"Hf–O": 4, "Si–Si": 1}}, "neighbours_Å": "O 2.12, O 2.16, O 2.17, O 2.22, O 2.23", "guest's_Bader_charge_e": 1.54, "cell's_moment_μB": 5.0, "guest's_Hirshfeld_moment_μB": 4.59, "highest_filled_level": {"over_the_film's_valence_edge_eV": 1.11, "share_on_the_guest": 0.62}, "lowest_empty_level": {"over_the_film's_valence_edge_eV": 4.68, "share_on_the_guest": 0.42}, "atoms_within_3.6_Å_of_the_guest_xyz": "O 0.60 -1.35 -1.51; O -1.82 -1.11 -0.37; O 0.79 1.95 0.55; O -0.63 1.37 -1.63; O 0.22 -1.58 1.56; O 2.65 0.23 1.11; Si 2.39 1.84 0.89; Hf 0.03 0.38 -3.20; Hf -1.13 -2.46 -1.78; O 1.99 0.54 -2.55; Hf -0.36 3.24 -0.73; Si -3.32 -0.54 -0.11; O -3.25 0.81 0.76; Si 1.32 -2.80 1.70"}}}, "+1": {"mean_from_its_crystal_eV": {"r²SCAN": 0.27, "r²SCAN+rVV10": 0.14, "PBEsol": 1.37}, "mean_from_the_free_atom_eV": {"r²SCAN": -2.95, "r²SCAN+rVV10": -3.31, "PBEsol": -3.19, "HSE06": -2.59, "DD-PBE0": -2.68}, "r²SCAN_lowest_sites": {"cell 1": {"from_its_crystal_eV": 0.37, "charge_correction_in_that_eV": 0.32, "film's_bonds_changed": {"made": {"Hf–O": 1}}, "neighbours_Å": "O 1.99, O 2.08, O 2.22, O 2.27", "guest's_Bader_charge_e": 1.55, "cell's_moment_μB": 6.0, "guest's_Hirshfeld_moment_μB": 4.62, "lowest_empty_level": {"over_the_film's_valence_edge_eV": 4.14, "share_on_the_guest": 0.73}, "atoms_within_3.6_Å_of_the_guest_xyz": "O 1.49 -1.28 -0.34; O 0.46 1.92 -0.64; O -0.24 0.43 2.16; O -0.70 -0.63 -2.06; Si 2.85 -0.50 -1.08; O -2.89 0.42 -1.25; Si -1.92 0.40 -2.52; O 2.28 0.62 -2.15; O -0.21 -2.87 1.39; Si -0.11 3.28 0.10; Si -1.25 1.77 2.50; Si 0.99 -0.10 3.17; O 3.30 0.16 0.42; O 1.81 -1.35 2.47; O -0.55 2.91 1.60; O -1.19 1.82 -2.65; O -3.13 -1.42 0.54; Hf 1.72 -2.89 0.96; Hf 0.94 2.06 -2.77"}, "cell 2": {"from_its_crystal_eV": 0.35, "charge_correction_in_that_eV": 0.23, "film's_bonds_changed": "none", "neighbours_Å": "O 1.92, O 2.09, O 2.23", "guest's_Bader_charge_e": 1.09, "cell's_moment_μB": 4.0, "guest's_Hirshfeld_moment_μB": 4.09, "highest_filled_level": {"over_the_film's_valence_edge_eV": 2.38, "share_on_the_guest": 0.48}, "atoms_within_3.6_Å_of_the_guest_xyz": "O 0.41 1.80 -0.53; O -1.22 -1.40 0.96; O 1.04 -1.96 0.27; Hf -2.33 0.16 1.61; Si -0.25 -2.70 1.03; O -0.94 0.94 2.76; O -2.15 1.50 -1.79; Hf -1.32 3.00 -0.29; O 0.04 1.03 -3.20; O 3.22 0.26 0.95; O -1.84 -2.35 -1.56; O -2.77 1.86 0.63; O 0.71 -1.50 -3.05"}, "cell 3": {"from_its_crystal_eV": 0.08, "charge_correction_in_that_eV": 0.25, "film's_bonds_changed": {"broken": {"Hf–O": 1}, "made": {"Hf–O": 1}}, "neighbours_Å": "O 2.00, O 2.09, O 2.09", "guest's_Bader_charge_e": 1.09, "cell's_moment_μB": 4.0, "guest's_Hirshfeld_moment_μB": 4.17, "highest_filled_level": {"over_the_film's_valence_edge_eV": 3.04, "share_on_the_guest": 0.5}, "atoms_within_3.6_Å_of_the_guest_xyz": "O 0.91 -0.20 -1.77; O -1.19 -1.49 0.86; O 0.26 1.08 1.78; O 2.91 0.63 -0.34; Si 2.53 -0.36 -1.58; Hf -0.29 0.91 -3.07; Si -2.49 -1.23 1.83; Si 1.15 0.76 3.12; O -1.53 3.19 0.61"}}}, "+2": {"mean_from_its_crystal_eV": {"r²SCAN": -1.01, "r²SCAN+rVV10": -1.14, "PBEsol": 0.33}, "mean_from_the_free_atom_eV": {"r²SCAN": -4.23, "r²SCAN+rVV10": -4.6, "PBEsol": -4.22, "HSE06": -4.19, "DD-PBE0": -4.48}, "r²SCAN_lowest_sites": {"cell 1": {"from_its_crystal_eV": -1.22, "charge_correction_in_that_eV": 0.82, "film's_bonds_changed": {"broken": {"Hf–O": 2}, "made": {"Hf–O": 3}}, "neighbours_Å": "O 2.00, O 2.06, O 2.18, O 2.30", "guest's_Bader_charge_e": 1.55, "cell's_moment_μB": 5.0, "guest's_Hirshfeld_moment_μB": 4.62, "highest_filled_level": {"over_the_film's_valence_edge_eV": -0.25, "share_on_the_guest": 0.65}, "lowest_empty_level": {"over_the_film's_valence_edge_eV": 3.9, "share_on_the_guest": 0.6}, "atoms_within_3.6_Å_of_the_guest_xyz": "O 1.48 -1.31 -0.35; O 0.38 1.90 -0.70; O -0.19 0.42 2.13; O -0.60 -0.50 -2.16; Si 2.85 -0.58 -1.10; O 2.27 0.57 -2.13; O -0.29 -2.78 1.50; O -2.89 0.39 -1.35; Si -0.18 3.25 0.04; Si -1.24 1.74 2.47; Si -1.91 0.44 -2.62; Si 1.07 -0.07 3.14; O -0.58 2.91 1.56; O 1.99 -1.27 2.46; Hf 1.65 -2.86 1.03; O 3.44 -0.05 0.40; O -3.18 -1.40 0.50; O -1.26 1.90 -2.73; Hf 0.92 2.01 -2.80; Si -0.50 -1.97 -2.97"}, "cell 2": {"from_its_crystal_eV": -0.77, "charge_correction_in_that_eV": 0.64, "film's_bonds_changed": {"broken": {"Hf–O": 3}, "made": {"Hf–O": 2}}, "neighbours_Å": "O 2.10, O 2.16, O 2.25, O 2.38, O 2.56", "guest's_Bader_charge_e": 1.57, "cell's_moment_μB": 5.0, "guest's_Hirshfeld_moment_μB": 4.66, "highest_filled_level": {"over_the_film's_valence_edge_eV": 0.22, "share_on_the_guest": 0.59}, "lowest_empty_level": {"over_the_film's_valence_edge_eV": 4.03, "share_on_the_guest": 0.73}, "atoms_within_3.6_Å_of_the_guest_xyz": "O -1.75 -0.47 1.07; O -1.21 1.69 -0.59; O 1.71 1.16 -0.88; O 1.51 -1.00 1.54; O -0.23 0.33 -2.53; O -1.27 -2.04 -1.27; Si -1.46 1.41 -2.18; Hf -2.99 1.20 0.34; Si 1.02 -2.49 2.07; Si 2.85 1.94 0.02; O 3.12 1.06 1.36; Si 3.09 -0.49 1.76"}, "cell 3": {"from_its_crystal_eV": -1.02, "charge_correction_in_that_eV": 0.82, "film's_bonds_changed": "none", "neighbours_Å": "O 2.10, O 2.13, O 2.13, O 2.25, O 2.47", "guest's_Bader_charge_e": 1.54, "cell's_moment_μB": 5.0, "guest's_Hirshfeld_moment_μB": 4.6, "highest_filled_level": {"over_the_film's_valence_edge_eV": 0.29, "share_on_the_guest": 0.61}, "atoms_within_3.6_Å_of_the_guest_xyz": "O 0.68 -1.24 -1.55; O -1.74 -1.16 -0.40; O 0.96 1.82 0.56; O -0.46 1.38 -1.71; O 0.28 -1.75 1.73; O 2.91 0.23 1.28; Hf -0.92 -2.45 -1.85; O -3.01 0.83 0.78; Hf -0.01 3.15 -0.73; Si -3.21 -0.56 -0.02; Si 2.57 1.79 0.93; Hf 0.13 0.39 -3.32; O 2.08 0.66 -2.59; O 2.59 -2.29 0.62"}}}, "+3": {"mean_from_its_crystal_eV": {"r²SCAN": 0.58, "r²SCAN+rVV10": 0.43, "PBEsol": 1.39}, "mean_from_the_free_atom_eV": {"r²SCAN": -2.64, "r²SCAN+rVV10": -3.03, "PBEsol": -3.17, "HSE06": -2.49, "DD-PBE0": -2.69}, "r²SCAN_lowest_sites": {"cell 1": {"from_its_crystal_eV": -0.06, "charge_correction_in_that_eV": 1.29, "film's_bonds_changed": {"broken": {"Hf–O": 3}, "made": {"Hf–O": 5}}, "neighbours_Å": "O 1.80, O 1.90, O 2.02, O 2.04, O 2.05", "guest's_Bader_charge_e": 1.79, "cell's_moment_μB": 4.0, "guest's_Hirshfeld_moment_μB": 3.62, "highest_filled_level": {"over_the_film's_valence_edge_eV": -0.38, "share_on_the_guest": 0.5}, "lowest_empty_level": {"over_the_film's_valence_edge_eV": 1.68, "share_on_the_guest": 0.58}, "atoms_within_3.6_Å_of_the_guest_xyz": "O 0.85 1.46 -0.62; O -1.15 -1.18 0.94; O 0.48 0.74 1.81; O 1.71 -1.06 0.33; O -0.11 -0.51 -1.98; Si -1.17 -2.70 0.27; Hf 1.45 0.87 -2.56; Hf 1.47 2.42 1.19; Hf -1.15 -0.09 2.90; Si 1.80 -2.67 -0.02; Si -1.14 -1.75 -2.51; O -1.74 -2.50 -1.21; O 0.33 -3.29 0.25; Hf 2.40 -0.67 2.30"}, "cell 2": {"from_its_crystal_eV": 0.9, "charge_correction_in_that_eV": 1.22, "film's_bonds_changed": {"broken": {"Hf–O": 6, "Si–O": 4}, "made": {"Hf–O": 8, "Si–O": 4}}, "neighbours_Å": "O 1.83, O 1.89, O 1.94, O 2.05, O 2.35", "guest's_Bader_charge_e": 1.87, "cell's_moment_μB": 4.0, "guest's_Hirshfeld_moment_μB": 3.67, "highest_filled_level": {"over_the_film's_valence_edge_eV": -0.87, "share_on_the_guest": 0.47}, "lowest_empty_level": {"over_the_film's_valence_edge_eV": 1.58, "share_on_the_guest": 0.6}, "atoms_within_3.6_Å_of_the_guest_xyz": "O 0.60 -1.14 -1.30; O 1.64 0.70 0.63; O -1.06 0.56 1.52; O -1.73 -1.09 -0.16; O -0.36 2.05 -1.09; Hf -3.07 0.11 1.05; Si -1.01 1.91 2.47; Si 1.54 -2.36 -1.72; Si -2.00 -2.50 -0.97; O -0.44 3.11 1.61"}, "cell 3": {"from_its_crystal_eV": 0.9, "charge_correction_in_that_eV": 1.8, "film's_bonds_changed": {"made": {"Hf–O": 1}}, "neighbours_Å": "O 1.87, O 2.01, O 2.03, O 2.04, O 2.12", "guest's_Bader_charge_e": 1.83, "cell's_moment_μB": 4.0, "guest's_Hirshfeld_moment_μB": 3.72, "highest_filled_level": {"over_the_film's_valence_edge_eV": -0.95, "share_on_the_guest": 0.46}, "lowest_empty_level": {"over_the_film's_valence_edge_eV": 0.69, "share_on_the_guest": 0.57}, "atoms_within_3.6_Å_of_the_guest_xyz": "O -0.40 1.17 -1.40; O -1.67 -1.07 -0.36; O 0.92 1.68 0.69; O 0.72 -1.31 -1.39; O 0.35 -1.44 1.51; Hf -0.94 -2.47 -1.80; Si -3.16 -0.51 0.07; Hf 0.01 3.17 -0.57; O -2.98 0.87 0.88; Si 2.56 1.70 1.04; Hf 0.15 0.35 -3.24; O 2.96 0.17 1.40; O 2.07 0.65 -2.50; Si 1.43 -2.71 1.65"}}}, "+4": {"mean_from_its_crystal_eV": {"r²SCAN": 3.25, "r²SCAN+rVV10": 3.08, "PBEsol": 3.63}, "mean_from_the_free_atom_eV": {"r²SCAN": 0.03, "r²SCAN+rVV10": -0.38, "PBEsol": -0.92, "HSE06": 0.58, "DD-PBE0": 0.59}, "r²SCAN_lowest_sites": {"cell 1": {"from_its_crystal_eV": 2.35, "charge_correction_in_that_eV": 2.34, "film's_bonds_changed": {"broken": {"Hf–O": 4}, "made": {"Hf–O": 5}}, "neighbours_Å": "O 1.76, O 1.78, O 1.88, O 1.92, O 1.97", "guest's_Bader_charge_e": 1.97, "cell's_moment_μB": 3.0, "guest's_Hirshfeld_moment_μB": 2.7, "lowest_empty_level": {"over_the_film's_valence_edge_eV": 0.01, "share_on_the_guest": 0.58}, "atoms_within_3.6_Å_of_the_guest_xyz": "O 0.70 1.48 -0.64; O 1.48 -0.96 0.23; O -1.25 -1.11 0.88; O 0.36 0.74 1.73; O -0.22 -0.49 -1.89; Si -1.38 -2.65 0.24; Hf 1.34 0.92 -2.62; Hf 1.35 2.50 1.20; Si 1.58 -2.65 -0.01; Hf -1.29 -0.02 2.91; O 0.11 -3.26 0.20; Si -1.29 -1.69 -2.50; Hf 2.36 -0.63 2.30; O -1.95 -2.45 -1.24; O 3.04 1.24 1.39"}, "cell 2": {"from_its_crystal_eV": 3.43, "charge_correction_in_that_eV": 2.22, "film's_bonds_changed": {"broken": {"Hf–O": 6, "Si–O": 4}, "made": {"Hf–O": 8, "Si–O": 4}}, "neighbours_Å": "O 1.78, O 1.81, O 1.81, O 1.90, O 2.20", "guest's_Bader_charge_e": 2.03, "cell's_moment_μB": 3.0, "guest's_Hirshfeld_moment_μB": 2.65, "highest_filled_level": {"over_the_film's_valence_edge_eV": -1.3, "share_on_the_guest": 0.33}, "lowest_empty_level": {"over_the_film's_valence_edge_eV": 0.35, "share_on_the_guest": 0.58}, "atoms_within_3.6_Å_of_the_guest_xyz": "O 1.55 0.55 0.68; O 0.58 -1.27 -1.15; O -0.35 1.51 -0.93; O -1.00 0.35 1.58; O -1.76 -1.32 -0.03; Si -1.01 1.70 2.53; Hf -3.06 -0.18 1.21; Si 1.52 -2.51 -1.54; O -0.56 2.89 1.58; Si -2.03 -2.75 -0.81; O -3.19 1.50 0.18"}, "cell 3": {"from_its_crystal_eV": 3.97, "charge_correction_in_that_eV": 3.05, "film's_bonds_changed": {"made": {"Hf–O": 2}}, "neighbours_Å": "O 1.77, O 1.83, O 1.89, O 1.97, O 2.14", "guest's_Bader_charge_e": 1.99, "cell's_moment_μB": 3.0, "guest's_Hirshfeld_moment_μB": 2.8, "lowest_empty_level": {"over_the_film's_valence_edge_eV": -0.43, "share_on_the_guest": 0.55}, "atoms_within_3.6_Å_of_the_guest_xyz": "O 0.77 -1.13 -1.13; O -0.38 1.18 -1.35; O -1.55 -1.02 -0.33; O 0.99 1.56 0.68; O 0.41 -1.40 1.57; O -2.80 0.91 0.93; Si -3.06 -0.46 0.13; Hf -0.81 -2.43 -1.87; Hf 0.21 0.41 -3.21; Hf 0.10 3.22 -0.52; Si 2.64 1.67 1.08; O 2.13 0.65 -2.50; O 3.10 0.18 1.51; Si 1.49 -2.67 1.70"}}}}, "doubts": ["Some of these results are doubtful; see the notes after them."], "notes_on_the_results": {"doubts": ["At charge +1 in cell 1, in r²SCAN, r²SCAN+rVV10, PBEsol, HSE06 and DD-PBE0, an electron lies in the film, away from the guest.", "At charge +4 in cell 2, the charge may only just stay at the guest, as it didn't in the search's first look, which can have been at another site."]}, "run_times": ["the guest's starting places, by geometry alone, 3 runs: 5 to 6 s each on 4 vCPUs (AMD EPYC 9755).", "relaxations with a learned potential, and not DFT, 30 runs (109 atoms): 3 to 26 s each on one shared H100.", "relaxations at each charge, in r²SCAN at the searches' cutoff, in our DFT code, 3 runs (109 atoms): 262 to 352 s each on one H100.", "relaxations at each charge, in r²SCAN at the searches' cutoff, in our DFT code, 18 runs (109 atoms): 622 to 4,908 s each on 4 vCPUs (AMD EPYC, AMD EPYC 9755).", "single points in r²SCAN, then r²SCAN+rVV10, then PBEsol, with the search for lower states, in our DFT code, 18 runs (108 to 109 atoms): 161 to 522 s each on 8 vCPUs (AMD EPYC, AMD EPYC 9755).", "single points in HSE06, then DD-PBE0, with the search for lower states, in our DFT code, 3 runs (108 atoms): 18 to 23 s each on one H200.", "relaxations of the film with the guest taken out, in r²SCAN at the searches' cutoff, in our DFT code, 5 runs (108 atoms): 253 to 1,586 s each on 4 vCPUs (AMD EPYC, AMD EPYC 9755).", "single points in r²SCAN, with the search for lower states, in our DFT code, 4 runs (108 atoms): 101 to 357 s each on 8 vCPUs (AMD EPYC 9755).", "single points in HSE06, then DD-PBE0, with the search for lower states, in our DFT code, 15 runs (109 atoms): 32 to 52 s each on one H100.", "the free atom in r²SCAN, in our DFT code (1 atoms): 28 s on 8 vCPUs (AMD EPYC).", "the free atom in r²SCAN+rVV10, in our DFT code (1 atoms): 37 s on 8 vCPUs (AMD EPYC).", "the free atom in PBEsol, in our DFT code (1 atoms): 21 s on 8 vCPUs (AMD EPYC).", "the free atom in HSE06, in our DFT code (1 atoms): 31 s on 8 vCPUs (AMD EPYC).", "the free atom in DD-PBE0, in our DFT code (1 atoms): 68 s on 8 vCPUs (AMD EPYC 9755).", "the guest's own crystal, relaxed in r²SCAN, in our DFT code (2 atoms): 22 s on 8 vCPUs (AMD EPYC).", "the guest's own crystal, relaxed in r²SCAN+rVV10, in our DFT code (2 atoms): 30 s on 8 vCPUs (AMD EPYC).", "the guest's own crystal, relaxed in PBEsol, in our DFT code (2 atoms): 14 s on 8 vCPUs (AMD EPYC)."]}